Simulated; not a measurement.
{"formula": "TbDyO2Se", "space_group": "P3m1", "property": "band gap", "method": {"name": "HSE06, without phonons or spin–orbit coupling", "program": "our DFT code", "known_error": "In our tests on six semiconductors with 4f electrons in the core, HSE06's gap was narrower than the measured one, mostly an edge of absorption, by 0.35 eV on average and by up to 0.6."}, "notes": ["Real 4f levels can lie within the gap, and absorb light below it.", "The remaining notes are on the crystal's structure and ground state.", "Tb and Dy are calculated as trivalent, with their 4f electrons held in the core, so those moments and levels are left out. Their PAW files are pslibrary's, regenerated with an added f projector that was set by agreement with VASP."], "structure": {"cell": {"a": 3.837, "c": 6.805}, "sites": [["Tb", "1a", 0, 0, 0], ["Dy", "1b", "1/3", "2/3", 0.4181], ["O", "1a", 0, 0, 0.3357], ["O", "1b", "1/3", "2/3", 0.0852], ["Se", "1c", "2/3", "1/3", 0.7082]], "relaxed_in": "r²SCAN", "starting_structure": "a calculated one from the Open Quantum Materials Database"}, "values": {"band_gap_eV": 3.13, "gap_type": "indirect", "valence_top_at": "A", "conduction_bottom_at": "K", "least_direct_gap_eV": 3.35, "least_direct_gap_at": "Γ"}, "ground_state": {"method": "r²SCAN", "program": "our DFT code", "energy_above_hull_meV_per_atom": 0, "band_gap_eV": 2.52, "magnetic_order_without_4f_moments": "none"}, "notes_on_the_results": {"notes": ["The remaining notes are on the crystal's structure and ground state.", "Tb's filled 4f level can really lie above the anions' bands, and narrow the gap greatly. Tb₂O₃'s measured optical gap is 3.8 eV (quoted by Gillen et al., arXiv:1208.0503), while in our test HSE06 gave 5.1 with Tb's 4f shell frozen."]}, "run_times": {"this_property": ["Our DFT code, HSE06 single point (5 atoms, 144 k-points): 17 s on 16 vCPUs (Intel Xeon)."]}}